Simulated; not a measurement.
{"formula": "Ti2Sb", "space_group": "P4/nmm", "property": "orbital make-up of the electronic states", "method": {"name": "r²SCAN, with Löwdin's projections of the states", "program": "our DFT code", "known_error": "In our tests on 61 crystals, our DFT code and VASP agreed within 0.05 eV on a centre and 1 point on a share nine times in ten, but another choice of orbitals often changes a share by 10 to 60% of itself, and typically moves a centre by 0.1 eV, or by 0.3 for an early metal's d and 0.7 for a metal's p."}, "notes": ["Our DFT code projects the states on free atoms' orbitals, made orthogonal by Löwdin's method, and our own script averages over energy, so counts and shares are approximate.", "A shell's centre is the mean energy of the middle 80% of its filled states, over all its element's atoms, and its marks are the means around their 10% and 90% points. Its count includes its share of the bonds, so a formally empty shell has one too.", "Energies are from the Fermi level, and states are counted down to −17 eV. A shell may have gaps between its marks, so its centre is a mean and needn't be a level. Weight in a distant band can pull a mark far out, and the centre too.", "Densities of states are of both spins, and are converged to about 5%, except beside narrow peaks and in dips. Those at the Fermi level are averaged over about 0.1 eV, so beside a steep edge they take in its tail.", "The rest of the states lies in shells that aren't named, such as most elements' outer s, or in no orbital, as between the atoms. Most metals' empty p shells aren't projected on, so their neighbours' counts and shares take in part of that weight.", "These states are calculated without spin–orbit coupling, which would split Sb 5p."], "caution": "The crystal's structure or ground state is in some doubt; see the notes after the results.", "values": {"filled_shells": {"Ti 3d": {"electrons_per_atom": 3.0, "centre_eV": -1.5, "lower_mark_eV": -4.3, "upper_mark_eV": -0.3}, "Sb 5s": {"electrons_per_atom": 1.5, "centre_eV": -10.47, "lower_mark_eV": -11.2, "upper_mark_eV": -8.6}, "Sb 5p": {"electrons_per_atom": 3.9, "centre_eV": -3.82, "lower_mark_eV": -5.4, "upper_mark_eV": -2.3}}, "states_at_the_fermi_level_per_eV_per_atom": 0.75, "mean_states_per_eV_per_atom_in_ranges_from_the_fermi_level": {"−1.5 to 0 eV": 1.04, "−0.3 to 0 eV": 0.92, "0 to 0.3 eV": 0.7, "0 to 1.5 eV": 1.01}, "shares_at_the_fermi_level_percent": {"Ti 3d": 91, "Sb 5p": 4, "the rest": 5}, "states_at_the_fermi_level_per_eV_per_atom_of_its_element": {"Ti 3d": 1.01, "Sb 5s": 0.006, "Sb 5p": 0.093}}, "structure": {"origin_choice": 2, "cell": {"a": 3.956, "c": 7.328}, "sites": [["Ti", "2a", 0.75, 0.25, 0], ["Ti", "2c", 0.25, 0.25, 0.3413], ["Sb", "2c", 0.25, 0.25, 0.7231]], "relaxed_in": "r²SCAN", "starting_structure": "a calculated one from the Alexandria database"}, "ground_state": {"method": "r²SCAN", "program": "our DFT code", "energy_above_hull_meV_per_atom": 17, "magnetic_order": "antiferromagnetic"}, "notes_on_the_results": {"notes": ["Within 1.5 eV of the Fermi level the density of states, per eV and atom and averaged over about 0.1 eV, is highest (1.64) at +1.00 eV. It stays above half of that from +0.33 to +1.38 eV. Within 1.5 eV of the Fermi level it is lowest (0.67) at +0.20 eV.", "The remaining notes are on the crystal's structure and ground state.", "The crystal's relaxation began in space group C2/m with 6 atoms in the primitive cell, and ended within 0.03 Å of the higher symmetry of space group P4/nmm.", "The crystal lies 17 meV per atom above another structure of this formula, one from our own calculations in space group Cmce.", "Only some starts reach its moments, and DFT often gives such a metal moments that the real one lacks, so this one's may not be real."]}, "run_times": {"this_property": ["Our DFT code, r²SCAN single point with density of states, 2 runs (12 atoms, 1,445-point k-mesh for the density of states, spin-polarised): 2.7 min (243 k-points) and 18 min (784 k-points) on 16 vCPUs (AMD EPYC)."]}}